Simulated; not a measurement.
{"material": "I4/mmm Pa(110) on P6/mmm LaZn₅(0001)", "family": "joints between two conductors", "design": {"substrate": "LaZn5", "film": "Pa", "fit": 1}, "method": "One abrupt interface between two stoichiometric slabs in vacuum, at 0 K, with the film strained to the substrate. Indices are on the axes of each space group's standard setting. Each crystal was relaxed beforehand in r²SCAN+rVV10 in VASP. The learned potential PET-MAD ranked its faces and endings, and with D3 chose the arrangement, and but for magnetic metals and some other magnets set the film's thinning and inner displacements and each slab's far face, which DFT holds as they are. r²SCAN+rVV10 in our DFT code (PAW, 480 eV, dipole correction) relaxed up to 6 Å on each side of the interface, and the same atoms of each slab alone, for up to three pairs of endings. The values are those of the pair with the highest work of separation less the cost of its two cuts, which is the potential's less what the bare slabs gain in DFT.", "check_against_measurements": {"summary": "The works were compared with published values for 30 pairs. The 6 pairs of solid elements, whose values rest on estimated surface energies, were 0.27 J/m² off (root mean square), but the 24 of a metal on a carbide, nitride or boride, mostly measured as liquid drops and then raised by 28% (the median by which the solid metals' calculated surface energies exceed their liquids' measured surface tensions), were 1.3 J/m² too high on average, and their differences hardly beat predicting none (1.15 against 1.26 J/m²). The work functions of 41 faces, nearly all of elements, were 0.31 eV off, and 0.11 eV too low on average. Works between other compounds, and the distance, are unchecked. About a fifth of the library was added after this comparison: most of its magnets, ordered alloys and semimetals, every crystal of over 24 atoms, and those with Pr, Nd or a noble gas.", "properties": {"work of separation": {"bar": "missed, with an error in a change of 1.18 J/m², against a bar of 0.45 and 1.44 for predicting no change", "least_change_taken_as_resolved": "1.45 J/m²"}, "contact potential": {"bar": "missed, with an error in a change of 0.41 eV, against a bar of 0.30 and 0.82 for predicting no change", "least_change_taken_as_resolved": "0.45 eV"}}}, "warnings": ["Nothing tests how far the two crystals would react in time, or whether this interface could be grown. Other faces, endings or oxygen contents can give very different values."], "substrate": {"formula": "LaZn5", "space_group": "P6/mmm", "lattice_lengths_A": [5.41, 5.41, 4.183], "face": "(0001)", "cells_in_the_ending": 1, "outer_planes_before_relaxing": "Zn₃, LaZn₂ at 2.1 Å", "on_the_relaxed_bare_face": "each element's outermost atom lies at a depth of 0.0 Å for Zn and 2.1 Å for La", "bare_work_function_eV": 4.72}, "film": {"formula": "Pa", "space_group": "I4/mmm", "lattice_lengths_A": [3.911, 3.911, 3.18], "face": "(110)", "cells_in_the_ending": 1, "outer_planes_before_relaxing": "Pa, Pa at 2.8 Å", "note": "The lattice lengths are the unstrained crystal's, and the bare levels the strained film's.", "bare_work_function_eV": 3.74}, "fit": "3 cells of Pa(110) on 1 of LaZn₅(0001), with [1-1-3] along [11-20], in 25.3 Å² and 33 atoms; the film is strained by −1.8% and −2.2% in the plane and +2.8% along its normal", "values": {"work_of_separation_J_per_m2": 3.27, "shortest_distance_across_A": 3.04, "contact_potential_eV": -0.97}, "standard_errors": {}, "definitions": {"work_of_separation_J_per_m2": "The energy to part the interface into two relaxed slabs, with the film still strained.", "shortest_distance_across_A": "The shortest distance between an atom of the substrate and one of the film.", "contact_potential_eV": "The film's work function less the substrate's, on the bare faces that join."}, "search": ["the learned potential PET-MAD, with D3's dispersion, relaxed 32 placings of 2 pairs of endings, and has a work of separation of 3.65 J/m² for this one", "LaZn₅ ends, before relaxing and in one cell of its face, in Zn₃, LaZn₂ at 2.1 Å"], "other_endings": ["in the same DFT with LaZn₅ ending in LaZn₂, Zn₃ at 2.1 Å, which ranks 0.87 J/m² behind: contact potential −0.04 eV and work of separation 2.42 J/m², with a bare work function of 3.79 eV for LaZn₅ and Pa–Zn nearest across (its joined cell's furthest atom, of La, moved 0.22 Å)"], "bonding": "shortest distance across 3.04 Å (Pa–Zn, the film's atom first); contacts within 1.17 times their covalent radii and 0.7 Å of both atoms' shortest: Pa–Zn 47.3 per nm² at 3.04–3.42 Å", "structure": {"cell_A": [[5.41, 0.0, 0.0], [-2.705, 4.685, 0.0], [0.0, 0.0, 38.4]], "symbols": "La Zn Zn Zn Zn Zn La Zn Zn Zn Zn Zn La Zn Zn Zn Zn Zn Pa Pa Pa Pa Pa Pa Pa Pa Pa Pa Pa Pa Pa Pa Pa", "substrate_atoms": 18, "positions_from_the_learned_potential_A": [[0.0, 0.0, 7.0], [0.0, 3.12, 6.99], [2.71, 1.57, 6.99], [-1.35, 2.34, 9.09], [-0.01, 4.68, 9.08], [1.35, 2.34, 9.08], [-0.0, 0.0, 11.19], [0.0, 3.12, 11.18], [2.7, 1.56, 11.18], [4.06, 2.34, 13.25], [-0.0, 4.68, 13.25], [1.35, 2.34, 13.25], [5.41, 0.0, 15.32], [0.01, 3.12, 15.33], [2.69, 1.55, 15.33], [4.04, 2.37, 17.39], [-0.03, 4.66, 17.42], [1.38, 2.34, 17.43], [2.99, 1.08, 31.41], [1.66, 0.26, 28.59], [3.04, 1.03, 25.79], [1.35, 0.46, 22.56], [5.37, 0.04, 19.12], [0.29, 2.65, 31.41], [-1.04, 1.82, 28.59], [0.34, 2.59, 25.79], [-1.16, 2.02, 23.45], [2.94, 1.48, 20.1], [-2.42, 4.21, 31.41], [1.66, 3.38, 28.59], [-2.37, 4.15, 25.79], [1.63, 3.73, 22.58], [-0.05, 2.89, 20.11]], "relaxed_positions_A": [[0.0, 0.0, 7.0], [0.0, 3.12, 6.99], [2.71, 1.57, 6.99], [-1.35, 2.34, 9.09], [-0.01, 4.68, 9.08], [1.35, 2.34, 9.08], [-0.0, 0.0, 11.19], [0.0, 3.12, 11.18], [2.7, 1.56, 11.18], [4.06, 2.34, 13.28], [0.0, 4.68, 13.28], [1.35, 2.34, 13.29], [5.41, -0.0, 15.36], [0.0, 3.12, 15.38], [2.7, 1.56, 15.38], [4.06, 2.34, 17.48], [-0.0, 4.68, 17.48], [1.36, 2.34, 17.49], [2.68, 1.61, 31.21], [1.35, 0.79, 28.39], [2.73, 1.56, 25.59], [1.36, 0.77, 22.77], [5.42, -0.0, 19.56], [-0.02, 3.18, 31.21], [-1.35, 2.35, 28.39], [0.03, 3.12, 25.59], [-1.33, 2.34, 22.84], [2.72, 1.57, 20.1], [-2.73, 4.74, 31.21], [1.35, 3.91, 28.39], [-2.68, 4.68, 25.59], [1.39, 3.91, 22.77], [-0.01, 3.1, 20.1]], "largest_force_eV_per_A": 0.052}, "run_times": ["structure search with the learned potential PET-MAD and D3 (33 atoms): 128 s on 16 vCPUs (AMD EPYC).", "r²SCAN+rVV10 relaxation of a slab in our DFT code, 4 runs (15 to 33 atoms): 361 to 1,166 s each on 16 vCPUs (AMD EPYC).", "r²SCAN+rVV10 single point of a slab in our DFT code, 3 runs (15 to 33 atoms): 84 to 571 s each on 16 vCPUs (AMD EPYC, Intel Xeon).", "r²SCAN+rVV10 relaxation of a slab in our DFT code, 2 runs (18 atoms): 21 to 26 s each on 16 vCPUs (AMD EPYC).", "r²SCAN+rVV10 single point of a slab in our DFT code, 2 runs (18 atoms): 35 to 38 s each on 16 vCPUs (Intel Xeon)."]}